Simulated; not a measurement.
{"formula": "InAlS2", "space_group": "C2/m", "property": "lattice thermal conductivity", "of": {"temperature_K": 600}, "method": {"name": "the phonons' Boltzmann equation with three-phonon, four-phonon and isotope scattering but none by electrons, and wave-like tunnelling between branches, on forces from r²SCAN+rVV10", "program": "The DFT code, phono3py 4.13 and FourPhonon 1.3, with our own scripts for the force constants", "known_error": "In our tests near 300 K, some in PBEsol, crystals that were too anharmonic for this method or had imaginary modes came out at 0.3 to 4 times the measured value."}, "notes": ["The crystal is taken as perfectly ordered, and any mixing of its elements on one kind of site, as in a solid solution, would usually lower the conductivity, and greatly if their masses differ widely.", "An element's sites are numbered in the order in which the structure lists them.", "The supercells' electrons are smeared by 0.2 eV, which weakens any anomaly that comes from the Fermi surface.", "Wavevectors q are in the reciprocal axes of the conventional cell."], "caution": "Some of these results are doubtful; see the notes after them.", "structure": {"cell": {"a": 10.405, "b": 5.781, "c": 6.611, "beta": 92.89}, "sites": [["In", "4i", 0.2314, 0, 0.5504], ["Al", "4g", 0, 0.2536, 0], ["S", "4i", 0.0075, 0, 0.7415], ["S", "4i", 0.3351, 0, 0.9601]], "relaxed_in": "r²SCAN+rVV10", "starting_structure": "a calculated one from the Alexandria database"}, "values": {"conductivity_W_per_m_K": null}, "ground_state": {"method": "r²SCAN+rVV10", "program": "dft", "energy_above_hull_meV_per_atom": 61, "magnetic_order": "none"}, "notes_on_the_results": {"notes": ["The conductivity isn't settled, since at 600 K the calculated widths of its phonons are on average 10.5% of their frequencies, and we trust this perturbation theory only up to 8%. Without four-phonon scattering, whose calculated rates are unsure once they are so high, the mean width would be 6.8%. The fitted force constants give no imaginary phonon.", "The solution itself came to 1.08 W/(m K), as a mean over directions. That and the figures below may be far off, and count as no values. In our tests, crystals that were too anharmonic mostly came out at 0.4 to 0.9 times their measured conductivities, but CuI at 4 times. The force constants were fitted to the forces in 178 randomly displaced supercells, without the long-range forces of Born charges, which need a gap.", "By direction, the solution came to 0.55 W/(m K) along a, 2.16 along b and 0.52 along c.", "In r²SCAN+rVV10 the crystal has no gap, or one of under 0.1 eV. Heat that electrons carry, which is most of a good metal's, is left out, and so is their scattering of phonons. In our test, InAs, InSb and black phosphorus, whose calculated gaps are under 0.1 eV, came within 13% of their measured conductivities. Cu, TiC and θ-TaN came within 15% of the lattice's part in published calculations that have that scattering, but W was 4 times as high. Al was about 2 to 3.5 times as high as published even without it. TiN, HfN, TaC and NbC, which were checked for their high values, were 4 to 9 times as high as published lattice parts.", "The heat capacity is 1.61 MJ/(m³ K). In displacements as large as classical thermal motion's, the cubic forces are 26% of the harmonic ones. The strongest bonds set that figure, which says little of a loosely held atom. Over all the modes, most of which carry little heat, the phonons' widths are on average 10.5% of their frequencies, and would be 6.8% without four-phonon scattering. Four-phonon collisions make 34% of the scattering of those that carry the heat.", "Half of the heat is carried by phonons below 90 cm⁻¹, and nine tenths below 335, in a spectrum that reaches 542. Half is carried by free paths of over 2.3 nm, in modes that hold 4.2% of the heat capacity. Half is carried by phonons that are faster than 2.4 km/s, and half by those that live longer than 0.77 ps. These medians follow whichever modes still carry the heat, so more scattering can raise them. Those figures are of the mean over directions. In the worst one, half of the heat is carried by modes that hold 0.29% of the heat capacity, and the carriers' velocities have a median component that way of 1.3 km/s, and their lifetimes a median of 3.8 ps. In the best, those are 4.0%, 2.7 km/s and 0.62 ps.", "By frequency, in steps of 50 cm⁻¹ from zero, the shares of the heat are 34, 19, 10, 7, 8, 9, 4, 2, 1 and 4%, with 2% above 500. By branch, counted from the lowest at each wavevector, the first 6 carry 15, 12, 8, 4, 7 and 8%, and the other 18 together 46%.", "These are the 8 modes with the largest shares of the heat on this mesh of 1,386 wavevectors, each with its number of equivalent wavevectors, its frequency, speed and lifetime, and their joint share: branch 1 at q = (0, 0, 1/9), ×2, 9 cm⁻¹, 1.6 km/s, 130 ps, 2.5%; branch 2 at q = (1/7, 0, 0), ×2, 12 cm⁻¹, 2.5 km/s, 68 ps, 2.4%; branch 1 at q = (0, 1/11, 0), ×2, 8 cm⁻¹, 1.6 km/s, 79 ps, 1.4%; branch 3 at q = (1/7, 1/11, 0), ×4, 31 cm⁻¹, 3.9 km/s, 7.2 ps, 1.2%; branch 1 at q = (1/7, 0, −1/9), ×2, 15 cm⁻¹, 2.1 km/s, 40 ps, 1.1%; branch 2 at q = (0, 1/11, 0), ×2, 14 cm⁻¹, 2.6 km/s, 23 ps, 1.1%; branch 1 at q = (0, 1/11, 1/9), ×4, 18 cm⁻¹, 2.4 km/s, 13 ps, 0.9%; branch 1 at q = (1/7, 0, 1/9), ×2, 15 cm⁻¹, 2.1 km/s, 32 ps, 0.8%. The modes nearest Γ also stand for the longer waves that the mesh misses, so their shares, and those of the lowest frequencies, depend on the mesh. The four-phonon rates are sampled at random, so the lifetime and share of a mode that is scattered mostly that way can be far off.", "It would be 52% higher without four-phonon scattering, the same with one isotope of each element, and 1% lower by relaxation times, which treat every collision as resisting the flow. Tunnelling between modes gives 23% of it, or 0.25 W/(m K), which is left out of the shares of the heat above. Our own correction for the longest sound waves, which phono3py's mesh samples poorly, gives 6% of the conductivity. In grains of 100 nm, whose walls scatter every phonon, it is 0.98 W/(m K), or 91% as much. That includes 0.25 W/(m K) of tunnelling, which was calculated again with the walls' scattering added to the modes' widths. Of the heat in those grains, tunnelling aside, half is carried below 107 cm⁻¹ and nine tenths below 346, and the lowest three branches carry 28%. With tunnelling, the conductivity within such a grain is 0.45 W/(m K) along a, 2.06 along b and 0.44 along c. Tunnelling isn't calculated again for the mean values without four-phonon scattering and with one isotope of each element, but is held at 0.25 W/(m K).", "By the fitted force constants, the lowest optical mode at Γ is 51 cm⁻¹, moving the atoms mostly along b, with 44% of its kinetic energy on In, 38% on S (19% on S2 and 19% on S1) and 17% on Al; and the lowest mode of the waves that double the cell, at q = (0, 0, 1/2), is 31 cm⁻¹, moving the atoms mostly along b, with 100% of its kinetic energy on In. Under 40 cm⁻¹ the fit can be off by tens of cm⁻¹, and can hide a weak instability. A mode can be low because its atoms are heavy, so these shares needn't show which atom is held most loosely.", "At 600 K its phonons are strongly damped. Heat then also shifts their frequencies, which is left out, and can change the value by a third or more.", "A separate calculation of its harmonic spectrum, by frozen waves, found no imaginary mode at its own wavevectors.", "The remaining notes are on the crystal's structure and ground state.", "The crystal lies 61 meV per atom above another structure of this formula, one from OQMD in space group I4/mcm."]}, "run_times": {"this_property": ["Drawing of randomly displaced supercells: 1 s on 4 vCPUs (AMD EPYC).", "r²SCAN+rVV10 single point, 182 runs: from 6 s (24 atoms, 3×3×3 k-mesh) to 27 s (40 atoms, 30 k-points) on 16 vCPUs, summing to 36 min.", "phono3py and FourPhonon, phonon Boltzmann transport with three-phonon scattering and randomly sampled four-phonon processes, after a fit of force constants to given forces (8 atoms, 1,386 three-phonon q-points): 5.8 min on 16 vCPUs (AMD EPYC).", "Together these used 11 vCPU-hours."]}}